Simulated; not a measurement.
{"formula": "TiCo6Ga5", "space_group": "Cmmm", "property": "plasma frequency and Fermi velocity", "method": {"name": "r²SCAN", "program": "The DFT code and BoltzTraP2 26.3.1", "known_error": "In our tests on 28 metals, its plasma frequencies missed the measured ones by 13% in the median and were mostly too high, most of all in the magnets Fe and FeSn, at 1.7 and 2.6 times the measured."}, "notes": ["BoltzTraP2 interpolated the bands from 240 irreducible k-points. The sums over the Fermi surface are at 300 K, without spin–orbit coupling. The plasma frequency is Drude's, unscreened. All electrons are taken to have one mean free path λ, which isn't calculated. Correlations that make electrons heavier are left out.", "These are the figures of the magnetic order that is given, and can change much with that order.", "The remaining notes are on the crystal's structure and ground state.", "r²SCAN puts the magnetic metals Cr, Fe and Co too low in energy beside many of their compounds, so one that has been made can seem unstable, most of all where that element is among its competing phases.", "r²SCAN can give a metal moments that are too large, or that the real one lacks, and can choose the wrong order."], "structure": {"cell": {"a": 4.105, "b": 12.33, "c": 5.632}, "sites": [["Ti", "2a", 0, 0, 0], ["Co", "4l", 0, 0.5, 0.2553], ["Co", "8n", 0, 0.1675, 0.2514], ["Ga", "2d", 0, 0, 0.5], ["Ga", "4i", 0, 0.336, 0], ["Ga", "4j", 0, 0.3336, 0.5]], "relaxed_in": "r²SCAN", "starting_structure": "a calculated one from the Alexandria database"}, "values": {"plasma_frequency_eV": 3.75, "rms_fermi_velocity_1e5_m_per_s": 4.83, "resistivity_times_mean_free_path_1e-16_ohm_m2": 17.3, "lowest_plasma_frequency_eV": 2.07, "highest_plasma_frequency_eV": 4.55, "resistivity_times_mean_free_path_along_best_axis_1e-16_ohm_m2": 11.8, "resistivity_times_mean_free_path_along_worst_axis_1e-16_ohm_m2": 50.8}, "ground_state": {"method": "r²SCAN", "program": "dft", "energy_above_hull_meV_per_atom": 5, "magnetic_order": "antiferromagnetic"}, "notes_on_the_results": {"notes": ["The plasma frequency is 4.55 eV along a, 4.15 along b and 2.07 along c, with a root mean square of 3.75. On their own k-mesh, these sums have 0.27 states per eV and atom at the Fermi level.", "The resistivity times λ is 11.8 × 10⁻¹⁶ Ω m² along a, 14.6 along b and 50.8 along c, with a harmonic mean of 17.3."]}, "run_times": {"this_property": ["r²SCAN single point with band energies, 3 runs (12 atoms, 576 k-points, spin-polarised): from 37 s (bands at 102 k-points) to 65 s (bands at 320 k-points) on 16 vCPUs (AMD EPYC), summing to 2.4 min.", "BoltzTraP2, band interpolation and Boltzmann transport, 2 runs (12 atoms, 10 bands): 5 s (102 irreducible k-points) and 6 s (240 irreducible k-points) on 4 vCPUs (AMD EPYC).", "Together these used 39 vCPU-minutes."]}}